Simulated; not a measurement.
{"formula": "Sc2Co", "space_group": "I4/mcm", "property": "relaxed structure and ground state", "method": {"name": "PBEsol", "program": "dft", "in_general": "The crystal is relaxed with density functional theory in a plane-wave PAW code, using PBEsol, a GGA functional, with spin. DFT starts from a learned potential's guess (PET-MAD or PET-OMat) where that lies near the starting structure, and from the starting structure too where the guess goes far. A few collinear magnetic orders are tried wherever a moment survives, and the relaxation keeps the starting symmetry unless such an order lowers it. All this is at 0 K, for perfectly ordered crystals, without zero-point energy, spin–orbit coupling, a Hubbard U or long-range dispersion forces."}, "values": {"volume_Å3_per_atom": 17.85, "density_g_per_cm3": 4.62, "formation_energy_eV_per_atom": -0.258, "band_gap_eV": 0.0, "magnetic_order": "none"}, "structure": {"cell": {"a": 6.212, "c": 5.55}, "sites": [["Sc", "8h", 0.1781, 0.6781, 0], ["Co", "4a", 0, 0, 0.25]], "relaxed_in": "PBEsol", "starting_structure": "a measured one from the Crystallography Open Database", "before_relaxation": {"space_group": "I4/mcm", "cell": {"a": 6.377, "c": 5.618}, "sites": [["Sc", "8h", 0.1744, 0.6744, 0], ["Co", "4a", 0, 0, 0.25]]}}, "measured": ["Measured at an unlisted temperature: a = 6.377 Å and c = 5.618 Å (Havinga et al., Journal of the Less-Common Metals 27, 169, 1972; COD 1524513). The relaxed volume is 6.3% smaller. In the measured cell, the relaxed fractional coordinates put every atom within 0.04 Å of its measured place."], "notes_on_the_results": {"notes": ["Relaxed Sc₂Co: space group I4/mcm, 6 atoms in the primitive cell, 17.85 Å³ per atom, 4.62 g/cm³", "Neighbours: Sc has 4 Co at 2.67 Å and 11 Sc at 3.05 to 3.55 Å. Co has 8 Sc at 2.67 Å and 2 Co at 2.78 Å.", "Formation energy: −0.258 eV per atom, from hcp Sc (space group P6_3/mmc) and ferromagnetic hcp Co (space group P6_3/mmc).", "Magnetism: no moments. No lower state came from starting with parallel or opposed spins.", "Band gap (PBEsol): none, so it is a metal. The density of states at the Fermi level, averaged over about 0.1 eV, is 1.22 per eV per atom."]}, "run_times": {"this_calculation": ["PBEsol single point, 17 runs: from 5 s (6 atoms, 288 k-points, light settings) to 35 s (12 atoms, 144 k-points, spin-polarised, light settings) on 4 vCPUs, summing to 3.8 min.", "PBEsol single point (12 atoms, 180 k-points, spin-polarised, light settings): 15 s on 16 vCPUs (Intel Xeon).", "PBEsol relaxation (6 atoms, 7×7×7 k-mesh, 5 steps): 9 s on 4 vCPUs (AMD EPYC).", "PBEsol single point with band energies (6 atoms, 8×8×8 k-mesh, bands at 197 k-points): 18 s on 4 vCPUs (Intel Xeon).", "Together these used 21 vCPU-minutes."]}}